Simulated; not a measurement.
{"formula": "RbHSeO4", "space_group": "P1", "property": "Raman spectrum", "method": {"name": "harmonic modes at Γ, from force constants, Born charges and Raman tensors by perturbation theory in r²SCAN, with Placzek's formula for a powder's areas at 532 nm and 300 K, off resonance", "program": "The DFT code, with our own scripts for the modes, their symmetries and their areas", "known_error": "In our tests on 40 insulators, half of 110 measured Raman lines were met within 1.4%, and nine in ten within 7%; the line of largest area was the one that is measured strongest in 8 of 10 crystals (whose spectra we took from memory), and no efficiency was set against a measured one."}, "notes": ["Strongest means of largest area. Widths aren't calculated, and a narrow line may stand taller.", "Only a few kinds of bond are examined in naming a mode's motion, so it may also stretch others.", "Stability away from Γ wasn't calculated.", "The remaining notes are on the crystal's structure and ground state.", "The gap in r²SCAN is typically 20 to 30% too narrow, by our tests."], "caution": "Some of these results are doubtful; see the notes after them.", "structure": {"cell": {"a": 4.617, "b": 7.559, "c": 10.604, "alpha": 69.17, "beta": 78, "gamma": 89.4}, "sites": [["Rb", "1a", 0, 0, 0], ["Rb", "1a", 0.1477, 0.3322, 0.3402], ["Rb", "1a", 0.5763, 0.761, 0.6707], ["H", "1a", 0.1231, 0.3748, 0.6787], ["H", "1a", 0.4371, 0.3845, 0.9862], ["H", "1a", 0.7098, 0.7003, 0.356], ["Se", "1a", 0.2726, 0.8432, 0.3348], ["Se", "1a", 0.5848, 0.2514, 0.6674], ["Se", "1a", 0.8719, 0.507, 0.0056], ["O", "1a", 0.038, 0.6936, 0.8786], ["O", "1a", 0.0446, 0.7368, 0.2797], ["O", "1a", 0.1022, 0.3446, 0.0611], ["O", "1a", 0.1042, 0.9061, 0.461], ["O", "1a", 0.288, 0.3599, 0.7325], ["O", "1a", 0.4807, 0.0121, 0.2083], ["O", "1a", 0.4957, 0.6669, 0.4095], ["O", "1a", 0.5061, 0.1931, 0.5445], ["O", "1a", 0.6279, 0.069, 0.7991], ["O", "1a", 0.6509, 0.4052, 0.9317], ["O", "1a", 0.6622, 0.5526, 0.1316], ["O", "1a", 0.8641, 0.4133, 0.6079]], "relaxed_in": "r²SCAN", "starting_structure": "a measured one from the Crystallography Open Database"}, "values": {"lines_allowed_by_symmetry": 60, "strongest_line_cm-1": 829, "strongest_line_percent_of_area": 11, "strongest_line_efficiency_1e-9_per_cm_per_sr": 45, "total_efficiency_1e-9_per_cm_per_sr": 410, "lines": [{"frequency_cm-1": 36, "symmetry": "A", "area_percent_of_strongest": null, "kinetic_energy_and_motion": "Rb 43%, Se 32%, O 25%; shifts HSeO₄ groups"}, {"frequency_cm-1": 46, "symmetry": "A", "area_percent_of_strongest": null, "kinetic_energy_and_motion": "Rb 45%, Se 28%, O 27%"}, {"frequency_cm-1": 46, "symmetry": "A", "area_percent_of_strongest": null, "kinetic_energy_and_motion": "O 37%, Rb 35%, Se 29%"}, {"frequency_cm-1": 49, "symmetry": "A", "area_percent_of_strongest": null, "kinetic_energy_and_motion": "Se 40%, O 35%, Rb 24%; shifts HSeO₄ groups"}, {"frequency_cm-1": 52, "symmetry": "A", "area_percent_of_strongest": 2, "kinetic_energy_and_motion": "Rb 76%"}, {"frequency_cm-1": 53, "symmetry": "A", "area_percent_of_strongest": 2, "kinetic_energy_and_motion": "Rb 68%, Se 16%, O 16%"}, {"frequency_cm-1": 61, "symmetry": "A", "area_percent_of_strongest": 2, "kinetic_energy_and_motion": "Se 41%, O 34%, Rb 25%; shifts HSeO₄ groups"}, {"frequency_cm-1": 67, "symmetry": "A", "area_percent_of_strongest": "<1", "kinetic_energy_and_motion": "Se 36%, Rb 33%, O 30%; shifts HSeO₄ groups"}, {"frequency_cm-1": 75, "symmetry": "A", "area_percent_of_strongest": "<1", "kinetic_energy_and_motion": "Rb 58%, O 21%, Se 21%"}, {"frequency_cm-1": 85, "symmetry": "A", "area_percent_of_strongest": "<1", "kinetic_energy_and_motion": "O 43%, Se 33%, Rb 23%; shifts HSeO₄ groups"}, {"frequency_cm-1": 86, "symmetry": "A", "area_percent_of_strongest": 2, "kinetic_energy_and_motion": "O 44%, Rb 41%"}, {"frequency_cm-1": 93, "symmetry": "A", "area_percent_of_strongest": 1, "kinetic_energy_and_motion": "Rb 53%, O 24%, Se 23%"}, {"frequency_cm-1": 98, "symmetry": "A", "area_percent_of_strongest": 1, "kinetic_energy_and_motion": "Rb 69%, O 18%"}, {"frequency_cm-1": 99, "symmetry": "A", "area_percent_of_strongest": 2, "kinetic_energy_and_motion": "O 68%, Rb 25%; turns HSeO₄ groups"}, {"frequency_cm-1": 101, "symmetry": "A", "area_percent_of_strongest": 1, "kinetic_energy_and_motion": "Rb 63%, O 25%"}, {"frequency_cm-1": 102, "symmetry": "A", "area_percent_of_strongest": 2, "kinetic_energy_and_motion": "Rb 45%, O 37%, Se 18%"}, {"frequency_cm-1": 109, "symmetry": "A", "area_percent_of_strongest": 1, "kinetic_energy_and_motion": "O 74%, Rb 19%; turns HSeO₄ groups"}, {"frequency_cm-1": 114, "symmetry": "A", "area_percent_of_strongest": "<1", "kinetic_energy_and_motion": "O 87%; turns HSeO₄ groups"}, {"frequency_cm-1": 132, "symmetry": "A", "area_percent_of_strongest": "<1", "kinetic_energy_and_motion": "O 85%; turns HSeO₄ groups"}, {"frequency_cm-1": 134, "symmetry": "A", "area_percent_of_strongest": "<1", "kinetic_energy_and_motion": "O 81%; turns HSeO₄ groups"}, {"frequency_cm-1": 139, "symmetry": "A", "area_percent_of_strongest": 1, "kinetic_energy_and_motion": "O 90%; turns HSeO₄ groups"}, {"frequency_cm-1": 159, "symmetry": "A", "area_percent_of_strongest": 2, "kinetic_energy_and_motion": "O 97%; turns HSeO₄ groups"}, {"frequency_cm-1": 163, "symmetry": "A", "area_percent_of_strongest": 3, "kinetic_energy_and_motion": "O 94%; turns HSeO₄ groups"}, {"frequency_cm-1": 166, "symmetry": "A", "area_percent_of_strongest": 4, "kinetic_energy_and_motion": "O 97%; turns HSeO₄ groups"}, {"frequency_cm-1": 297, "symmetry": "A", "area_percent_of_strongest": 35, "kinetic_energy_and_motion": "O 98%; bends HSeO₄ groups"}, {"frequency_cm-1": 306, "symmetry": "A", "area_percent_of_strongest": 1, "kinetic_energy_and_motion": "O 97%; bends HSeO₄ groups"}, {"frequency_cm-1": 308, "symmetry": "A", "area_percent_of_strongest": 9, "kinetic_energy_and_motion": "O 99%; bends HSeO₄ groups"}, {"frequency_cm-1": 331, "symmetry": "A", "area_percent_of_strongest": 67, "kinetic_energy_and_motion": "O 89%; bends HSeO₄ groups"}, {"frequency_cm-1": 333, "symmetry": "A", "area_percent_of_strongest": 14, "kinetic_energy_and_motion": "O 89%; bends HSeO₄ groups"}, {"frequency_cm-1": 338, "symmetry": "A", "area_percent_of_strongest": 19, "kinetic_energy_and_motion": "O 86%; bends HSeO₄ groups"}, {"frequency_cm-1": 365, "symmetry": "A", "area_percent_of_strongest": 15, "kinetic_energy_and_motion": "O 76%, Se 21%; bends HSeO₄ groups"}, {"frequency_cm-1": 367, "symmetry": "A", "area_percent_of_strongest": 11, "kinetic_energy_and_motion": "O 77%, Se 20%; bends HSeO₄ groups"}, {"frequency_cm-1": 368, "symmetry": "A", "area_percent_of_strongest": 12, "kinetic_energy_and_motion": "O 80%, Se 17%; bends HSeO₄ groups"}, {"frequency_cm-1": 385, "symmetry": "A", "area_percent_of_strongest": 9, "kinetic_energy_and_motion": "O 79%, Se 19%; bends HSeO₄ groups"}, {"frequency_cm-1": 390, "symmetry": "A", "area_percent_of_strongest": 9, "kinetic_energy_and_motion": "O 81%, Se 18%; bends HSeO₄ groups"}, {"frequency_cm-1": 391, "symmetry": "A", "area_percent_of_strongest": 11, "kinetic_energy_and_motion": "O 79%, Se 19%; bends HSeO₄ groups"}, {"frequency_cm-1": 408, "symmetry": "A", "area_percent_of_strongest": 13, "kinetic_energy_and_motion": "O 81%, Se 17%; bends HSeO₄ groups"}, {"frequency_cm-1": 411, "symmetry": "A", "area_percent_of_strongest": 12, "kinetic_energy_and_motion": "O 80%, Se 19%; bends HSeO₄ groups"}, {"frequency_cm-1": 420, "symmetry": "A", "area_percent_of_strongest": 12, "kinetic_energy_and_motion": "O 82%, Se 17%; bends HSeO₄ groups"}, {"frequency_cm-1": 706, "symmetry": "A", "area_percent_of_strongest": 26, "kinetic_energy_and_motion": "O 82%, Se 16%; stretches Se–O"}, {"frequency_cm-1": 709, "symmetry": "A", "area_percent_of_strongest": 35, "kinetic_energy_and_motion": "O 82%, Se 16%; stretches Se–O"}, {"frequency_cm-1": 715, "symmetry": "A", "area_percent_of_strongest": 24, "kinetic_energy_and_motion": "O 82%, Se 17%; stretches Se–O"}, {"frequency_cm-1": 822, "symmetry": "A", "area_percent_of_strongest": 56, "kinetic_energy_and_motion": "O 87%; stretches Se–O"}, {"frequency_cm-1": 829, "symmetry": "A", "area_percent_of_strongest": 100, "kinetic_energy_and_motion": "O 85%; stretches Se–O"}, {"frequency_cm-1": 829, "symmetry": "A", "area_percent_of_strongest": 100, "kinetic_energy_and_motion": "O 85%; stretches Se–O"}, {"frequency_cm-1": 878, "symmetry": "A", "area_percent_of_strongest": 3, "kinetic_energy_and_motion": "H 80%, O 18%; bends HSeO₄ groups"}, {"frequency_cm-1": 883, "symmetry": "A", "area_percent_of_strongest": "<1", "kinetic_energy_and_motion": "H 75%, O 23%; bends HSeO₄ groups"}, {"frequency_cm-1": 905, "symmetry": "A", "area_percent_of_strongest": 15, "kinetic_energy_and_motion": "O 81%; stretches Se–O"}, {"frequency_cm-1": 914, "symmetry": "A", "area_percent_of_strongest": 60, "kinetic_energy_and_motion": "O 74%; stretches Se–O"}, {"frequency_cm-1": 920, "symmetry": "A", "area_percent_of_strongest": 8, "kinetic_energy_and_motion": "O 68%, H 17%; stretches Se–O"}, {"frequency_cm-1": 927, "symmetry": "A", "area_percent_of_strongest": 6, "kinetic_energy_and_motion": "O 69%, Se 17%; stretches Se–O antisymmetrically"}, {"frequency_cm-1": 937, "symmetry": "A", "area_percent_of_strongest": 6, "kinetic_energy_and_motion": "O 59%, H 25%, Se 16%; stretches Se–O antisymmetrically"}, {"frequency_cm-1": 957, "symmetry": "A", "area_percent_of_strongest": 4, "kinetic_energy_and_motion": "O 66%, Se 20%; stretches Se–O antisymmetrically"}, {"frequency_cm-1": 963, "symmetry": "A", "area_percent_of_strongest": 6, "kinetic_energy_and_motion": "O 47%, H 39%; stretches Se–O antisymmetrically"}, {"frequency_cm-1": 1251, "symmetry": "A", "area_percent_of_strongest": 3, "kinetic_energy_and_motion": "H 94%; bends HSeO₄ groups"}, {"frequency_cm-1": 1266, "symmetry": "A", "area_percent_of_strongest": 2, "kinetic_energy_and_motion": "H 94%; bends HSeO₄ groups"}, {"frequency_cm-1": 1270, "symmetry": "A", "area_percent_of_strongest": "<1", "kinetic_energy_and_motion": "H 94%; bends HSeO₄ groups"}, {"frequency_cm-1": 2570, "symmetry": "A", "area_percent_of_strongest": 57, "kinetic_energy_and_motion": "H 92%; stretches O–H"}, {"frequency_cm-1": 2728, "symmetry": "A", "area_percent_of_strongest": 67, "kinetic_energy_and_motion": "H 93%; stretches O–H"}, {"frequency_cm-1": 2738, "symmetry": "A", "area_percent_of_strongest": 62, "kinetic_energy_and_motion": "H 93%; stretches O–H"}], "optical_modes_by_where_symmetry_allows_them": {"Raman and infrared": "60A"}, "mean_electronic_permittivity": 2.37}, "ground_state": {"method": "r²SCAN", "program": "dft", "energy_above_hull_meV_per_atom": 0, "magnetic_order": "none"}, "notes_on_the_results": {"notes": ["Its lines under 50 cm⁻¹ aren't counted among the strongest, in the shares or in the efficiencies. They lie close to the laser's own line, and their areas go nearly as the inverse square of an unsure frequency. As calculated, and in percent of the strongest line above 50 cm⁻¹, those areas are under 1 at 36, under 1 at 46, under 1 at 46 and 2 at 49 cm⁻¹.", "The line at 829 cm⁻¹ is 100% as strong as the strongest, so a small error could make them change places.", "A spectrum might not resolve the strongest and the line at 828.5 cm⁻¹. As one line, they would have an efficiency of 89.0 × 10⁻⁹ per cm and steradian, but only vibrations that symmetry makes equal count as one line here.", "In the vibration at 829 cm⁻¹, with the largest move of an atom taken as 0.1 Å, the first-order changes of length include 0.00 to +0.02 Å for O–H (1.02 to 1.03 Å long), −0.01 to +0.11 Å for Se–O (1.62 to 1.74 Å long, and changing most at 1.64) and −0.04 to 0.00 Å for Rb–O (2.86 to 3.42 Å long, and changing most at 2.95).", "For the three strongest lines above 50 cm⁻¹, the sites with at least 15% of the kinetic energy are: O2 (72%) in the A line at 829 cm⁻¹; O3 (74%) in the A line at 829 cm⁻¹; O7 (22%), O4 (19%) and O2 (15%) in the A line at 331 cm⁻¹. An element's sites are numbered in the structure's order.", "Polar modes are given at their transverse frequencies, with only the Raman area that is scattered within about 15 cm⁻¹ of those. Their longitudinal and oblique waves scatter at other frequencies, up to 2840 cm⁻¹, and are left out of the lines, the total and the shares."]}, "run_times": {"this_property": ["r²SCAN DFPT Γ-point phonons, permittivity and Born charges with their ground state (21 atoms, 30 k-points, further k-points of its own for the field's response): 75 s on 16 vCPUs (Intel Xeon).", "r²SCAN DFPT Raman tensors and χ⁽²⁾ with their ground state (21 atoms, 16 k-points, 30-point k-mesh for the density and further k-points of its own for the field's response): 2.3 min on 16 vCPUs (Intel Xeon).", "Together these used 56 vCPU-minutes."]}}